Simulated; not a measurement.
{"formula": "Sr2WO5", "space_group": "Pnma", "property": "surface energy and band edges", "of": {"face": "(1 0 1)", "termination": "2 O, with Sr at 0.28 Å beneath it as cut"}, "method": {"name": "r²SCAN on a slab, with HSE06 for the band edges that are marked so", "program": "dft", "known_error": "In our tests on ten faces, ionisation energies were on average 0.4 eV off in HSE06 and 0.8 in r²SCAN, and up to 1.1 and 1.7 too low (MgO), and seven faces' affinities 0.3 and 0.4 eV off on average, and up to 0.9 and 1.2; the surface energy is untested."}, "notes": ["The band edges are the crystal's own, and leave out the face's states in the gap.", "The cut breaks 22.0 Sr–O (2.46 to 2.84 Å) bonds per nm², for the two new faces together.", "The slab is bare and stoichiometric. A learned potential (PET-OMat) chose its cut and starting positions, from which r²SCAN relaxed it, with its middle held. A reconstruction may have been missed.", "The values leave out spin–orbit coupling.", "The remaining notes are on the crystal's structure and ground state.", "A real form can lie above another if it is made at high pressure or temperature. DFT can also misrank two forms, as r²SCAN puts rutile above anatase, and hcp Co above bcc.", "In a wide-gap oxide of Ti, V, Nb, Ta, Mo or W, the gap in r²SCAN is typically 0 to 15% below the measured edge of absorption, by our tests."], "caution": "Some of these results are doubtful; see the notes after them.", "structure": {"cell": {"a": 7.21, "b": 5.548, "c": 10.946}, "sites": [["Sr", "4c", 0.021, 0.25, 0.2166], ["Sr", "4c", 0.3173, 0.25, 0.9149], ["W", "4c", 0.3124, 0.25, 0.5644], ["O", "4a", 0, 0, 0], ["O", "4c", 0.227, 0.25, 0.3955], ["O", "4c", 0.4594, 0.25, 0.7042], ["O", "8d", 0.1605, 0.002, 0.61]], "relaxed_in": "r²SCAN", "starting_structure": "a calculated one from the Materials Project", "slab": {"atoms": 96, "thickness_A": 18.1, "surface_cell": {"a": 5.55, "b": 13.11, "gamma": 90.0}}}, "values": {"surface_energy_J_per_m2": 0.62, "ionisation_energy_eV": 5.48, "electron_affinity_eV": 2.14, "ionisation_energy_hse06_eV": 6.23, "electron_affinity_hse06_eV": 1.87, "gap_at_face_eV": 3.15, "filled_surface_states_above_valence_top_eV": 0.19, "tensile_surface_stress_averaged_over_directions_N_per_m": 0.3, "outer_atoms_move_out_from_slab_middle_A": {"O": -0.08}}, "ground_state": {"method": "r²SCAN", "program": "dft", "energy_above_hull_meV_per_atom": 13, "magnetic_order": "none"}, "notes_on_the_results": {"notes": ["Relaxed in a learned potential, the crystal itself gains a little by distorting, which may have lowered this surface energy by up to 0.04 J/m².", "The remaining notes are on the crystal's structure and ground state.", "The crystal lies 13 meV per atom above another structure of this formula, one from our own calculations in space group C2/m."]}, "run_times": {"this_property": ["The learned potential PET-OMat, first guess at the structure, which DFT may not use (32 atoms): 9 s on 4 vCPUs (Intel Xeon).", "The learned potential PET-OMat, screening and relaxations of candidate slabs, 3 runs (at most 128 atoms): from 3.6 min (1 face) to 20 min (13 faces) on 16 vCPUs (AMD EPYC), summing to 33 min.", "r²SCAN relaxation in a fixed cell, 8 runs (cell with vacuum): from 19 s (32 atoms, 9 k-points, 6 steps) to 99 s (96 atoms, 6 k-points, 9 steps) on 16 vCPUs (AMD EPYC), summing to 6.9 min.", "r²SCAN single point, 6 runs: from 20 s (32 atoms, 36 k-points) to 41 s (32 atoms, 12 k-points, cell with vacuum) on 4 vCPUs (AMD EPYC), summing to 2.8 min.", "r²SCAN single point, 9 runs (cell with vacuum): from 20 s (64 atoms, 6 k-points) to 61 s (96 atoms, 8 k-points) on 16 vCPUs (AMD EPYC), summing to 5.7 min.", "r²SCAN single point with band energies, 4 runs (cell with vacuum): from 73 s (64 atoms, 12 k-points, bands at 22 k-points) to 2.3 min (96 atoms, 8 k-points, bands at 18 k-points) on 16 vCPUs (AMD EPYC), summing to 7.5 min.", "r²SCAN single point with band energies, 2 runs (32 atoms, bands at 1 k-point): 16 s (18 k-points) and 18 s (16 k-points) on 4 vCPUs (AMD EPYC).", "HSE06 single point with band energies (32 atoms, 18 k-points, bands at 3 k-points): 41 s on 16 vCPUs (AMD EPYC).", "HSE06 single point, 4 runs (cell with vacuum): from 3.1 min (32 atoms, 6 k-points) to 24 min (64 atoms, 3 k-points) on 16 vCPUs (AMD EPYC), summing to 70 min.", "Together these used 33 vCPU-hours.", "These runs were for 4 cuts of its faces together."]}}